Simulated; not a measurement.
{"formula": "Sc3Cu8", "space_group": "C2/m", "property": "plasma frequency and Fermi velocity", "method": {"name": "r²SCAN", "program": "The DFT code and BoltzTraP2 26.3.1", "known_error": "In our tests on 28 metals, its plasma frequencies missed the measured ones by 13% in the median and were mostly too high, most of all in the magnets Fe and FeSn, at 1.7 and 2.6 times the measured."}, "notes": ["BoltzTraP2 interpolated the bands from 1009 irreducible k-points. The sums over the Fermi surface are at 300 K, without spin–orbit coupling. The plasma frequency is Drude's, unscreened. All electrons are taken to have one mean free path λ, which isn't calculated. Correlations that make electrons heavier are left out."], "values": {"plasma_frequency_eV": 4.01, "rms_fermi_velocity_1e5_m_per_s": 4.38, "resistivity_times_mean_free_path_1e-16_ohm_m2": 14.9, "lowest_plasma_frequency_eV": 2.86, "highest_plasma_frequency_eV": 4.67, "resistivity_times_mean_free_path_along_best_axis_1e-16_ohm_m2": 11.3, "resistivity_times_mean_free_path_along_worst_axis_1e-16_ohm_m2": 27.7}, "structure": {"cell": {"a": 8.512, "b": 3.747, "c": 10.123, "beta": 105.87}, "sites": [["Sc", "2a", 0, 0, 0], ["Sc", "4i", 0.1076, 0, 0.6453], ["Cu", "4i", 0.1643, 0, 0.2707], ["Cu", "4i", 0.2722, 0, 0.9093], ["Cu", "4i", 0.3656, 0, 0.5439], ["Cu", "4i", 0.4498, 0, 0.1771]], "relaxed_in": "r²SCAN", "starting_structure": "a calculated one from the Alexandria database"}, "ground_state": {"method": "r²SCAN", "program": "dft", "energy_above_hull_meV_per_atom": 72, "magnetic_order": "none"}, "notes_on_the_results": {"notes": ["The plasma frequency is 4.67 eV along b, 4.28 along c and 2.86 normal to the bc plane, with a root mean square of 4.01. On their own k-mesh, these sums have 0.45 states per eV and atom at the Fermi level.", "The resistivity times λ is 11.3 × 10⁻¹⁶ Ω m² along b, 13.1 along c and 27.7 normal to the bc plane, with a harmonic mean of 14.9."]}, "run_times": {"this_property": ["r²SCAN single point with band energies, 6 runs (11 atoms, 405 k-points): from 18 s (bands at 148 k-points) to 38 s (bands at 504 k-points) on 16 vCPUs (Intel Xeon), summing to 3.2 min.", "BoltzTraP2, band interpolation and Boltzmann transport, 3 runs (11 atoms, 7 bands): from 5 s (437 irreducible k-points) to 7 s (1,009 irreducible k-points) on 4 vCPUs (AMD EPYC), summing to 18 s.", "Together these used 53 vCPU-minutes."]}}